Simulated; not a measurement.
{"formula": "CaAlO(BO3)", "space_group": "Ccc2", "property": "point defect", "of": {"defect": "F on O's site", "site": ["O", "8d", 0.0316, 0.2332, 0.018]}, "method": {"name": "r²SCAN supercell at one k-point, searched from several starting structures in PBEsol, corrected for its size, and set against HSE06's band edges", "program": "VASP 6.6.1, with our DFT code for the band edges and the permittivity, and pydefect 0.10.1 for the correction", "known_error": "Twenty donors' levels were 0.15 eV from measured ones on average, but the seven deeper than 0.1 eV were 0.4 off and the worst 1.4; formation energies were 0.5 eV off for Schottky and Frenkel pairs, nearly all in halides, and a like calculation of neutral oxygen vacancies was 0.8 eV off."}, "notes": ["The remaining notes are on the crystal's structure and ground state.", "The gap in r²SCAN is typically 20 to 30% too narrow, by our tests."], "caution": "Some of these results are doubtful; see the notes after them.", "structure": {"cell": {"a": 8.259, "b": 15.232, "c": 5.751}, "sites": [["Ca", "8d", 0.1426, 0.093, 0], ["Al", "8d", 0.0136, 0.294, 0.2713], ["B", "8d", 0.2368, 0.39, 0.5342], ["O", "8d", 0.0316, 0.2332, 0.018], ["O", "8d", 0.131, 0.0579, 0.5632], ["O", "8d", 0.1511, 0.3671, 0.7316], ["O", "8d", 0.1881, 0.3611, 0.3169]], "relaxed_in": "r²SCAN", "starting_structure": "a measured one from the Crystallography Open Database"}, "values": {"host_band_gap_eV": 6.59, "stable_charges": [1, -1], "further_charges_may_be_stable": true, "transition_levels": [{"charges": "+1/-1", "above_valence_band_eV": 5.59, "below_conduction_band_eV": 1.0}], "formation_energy_with_fermi_level_at_valence_band_top_eV": {"+1": -2.7, "-1": 8.47}, "formation_energy_with_fermi_level_in_mid_gap_eV": 0.59, "growth_for_these_energies": {"favours_the_defect": "most", "chemical_potentials_from_elements_at_0_K_eV": {"F": -5.04, "O": -4.4}, "in_equilibrium_with": ["the phases into which the crystal would decompose, in its place", "solid Ca₂B₂O₅ from the Materials Project", "solid B₆O from the Materials Project", "solid CaF₂ from the Materials Project", "solid CaB₂O₄ from the Materials Project"]}}, "ground_state": {"method": "r²SCAN", "program": "our DFT code", "energy_above_hull_meV_per_atom": 10, "magnetic_order": "none"}, "notes_on_the_results": {"notes": ["Charges from +1 to −1 were calculated, in a supercell of 84 atoms whose images lie 10.1 Å apart. There, at one mean-value k-point, away from Γ, VASP relaxed 13 defect structures with PBEsol, and then, with r²SCAN, the best at each charge that the defect held. A relaxation stops, often at its first step in the second functional, once it is predicted to gain under 4 meV more in the first or 8 meV in the second, and that gain is counted. One that runs out of steps may have up to 50 meV left. The size correction (after Kumagai and Oba) uses a static permittivity of 5.4 to 8.5 by axis. Of three sites it is on the one that is lowest at a charge of +1, by 0.39 and 0.60 eV in PBEsol. Its other charges were started only there, and on another site its levels may differ. Of the four sites that O has, only three were calculated.", "Aligned by the mean electrostatic potential, HSE06's valence-band top lies 0.84 eV below r²SCAN's, and its conduction-band bottom 0.30 eV above r²SCAN's, whose gap is 5.45 eV with the supercell's settings. Unless it is said below, a deep level stays put while those edges move, so its depth changes by that edge's shift.", "The level (+1/−1) is where those two charges cross, but the charge 0 may be stable between them, since the search for a trapped electron found only one that has at most a quarter of its orbital on any one atom, and whose depth this method can't give. Such a carrier can still be a small polaron that one atom shares with its neighbours. By r²SCAN or r²SCAN+rVV10, with the self-interaction taken out, most that we examined had over two thirds of their orbital on seven atoms. The charge of −1 may not be stable at all, since the state at a charge of 0 may lie lower.", "At a charge of +1, it has 2 Al at 1.81 Å and 1 Ca at 2.60 Å, where O had 2 Al at 1.73 Å and 1 Ca at 2.33 Å. At a charge of −1, it has 1 Al at 1.85 Å and 2 Ca at 2.19 to 2.30 Å, where O had 2 Al at 1.73 Å and 1 Ca at 2.33 Å (of which 1 Al is now 3.10 Å away), and lies 1.5 Å off the site.", "These energies put the crystal 10 meV per atom above its competing phases of other formulas, which is within the functional's error, so it is taken as level with them, which narrows the chemical potentials' range or fixes them.", "These further numbers aren't settled. A state at a charge of 0 isn't counted, since a carrier might trap itself more deeply. If it is counted, then by r²SCAN's own states, at +1, 0 and −1, the metastable (+1/0) lies 0.55 eV below the conduction-band bottom. At a charge of 0 the search for a trapped electron found one that is bound by 1.30 eV, but only 24% of it lies on its leading atom. The distortion that traps the electron costs 3.22 eV, so that its light would peak at 2.06 eV.", "F₂ and O₂ are taken as no richer than at 1000 K and 1 bar, and all else is at 0 K. With the Fermi level less than 2.70 eV above the valence-band top its energy is below zero, so it would form until it had pushed the Fermi level back.", "Only the nearest neighbours are listed, so longer bonds may be left out. HSE06 often makes so wide a gap too narrow, by a few tenths of an eV or, in the widest, by over 2 eV, so levels may lie further from one edge or both than is given, and one just inside the true gap may be missed. The edges' error also passes into the formation energies of charged states, and of those with a shallow or localised carrier."]}, "run_times": {"this_property": ["Our DFT code, r²SCAN single point (28 atoms, 24 k-points): 9 s on 4 vCPUs (AMD EPYC).", "Our DFT code, HSE06 single point (28 atoms, 24 k-points): 47 s on 16 vCPUs (AMD EPYC).", "Our DFT code, r²SCAN single point with band energies (28 atoms, 48 k-points, bands at 4 k-points): 24 s on 4 vCPUs (AMD EPYC).", "Our DFT code, r²SCAN DFPT Γ-point phonons, permittivity and Born charges with their ground state (28 atoms, 24 k-points, further k-points of its own for the field's response): 74 s on 16 vCPUs (AMD EPYC).", "pydefect, finite-size charge corrections, 15 runs: 2 to 3 s each on 4 vCPUs (AMD EPYC), summing to 31 s.", "Its runs, timed or not, include those on the perfect crystal, and any on an element, but not those behind its hull of competing phases."]}}